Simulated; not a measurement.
{"formula": "EuPdIn", "space_group": "Pnma", "property": "orbital make-up of the electronic states", "method": {"name": "r²SCAN, with Löwdin's projections of the states", "program": "our DFT code", "known_error": "In our tests on 61 crystals, our DFT code and VASP agreed within 0.05 eV on a centre and 1 point on a share nine times in ten, but another choice of orbitals often changes a share by 10 to 60% of itself, and typically moves a centre by 0.1 eV, or by 0.3 for an early metal's d and 0.7 for a metal's p."}, "notes": ["Our DFT code projects the states on free atoms' orbitals, made orthogonal by Löwdin's method, and our own script averages over energy, so counts and shares are approximate.", "A shell's centre is the mean energy of the middle 80% of its filled states, over all its element's atoms, and its marks are the means around their 10% and 90% points. Its count includes its share of the bonds, so a formally empty shell has one too.", "Energies are from the Fermi level, and states are counted down to −12 eV, or −17 for Eu 5d, In 5s and In 5p. A shell may have gaps between its marks, so its centre is a mean and needn't be a level. Weight in a distant band can pull a mark far out, and the centre too.", "Densities of states are of both spins, and are converged to about 5%, except beside narrow peaks and in dips. Those at the Fermi level are averaged over about 0.1 eV, so beside a steep edge they take in its tail.", "The rest of the states lies in shells that aren't named, such as most elements' outer s, or in no orbital, as between the atoms. Most metals' empty p shells aren't projected on, so their neighbours' counts and shares take in part of that weight.", "The d shell of Eu is wide enough to take in part of the neighbours' states, so its weight in the filled states and at the Fermi level can be too high.", "These states are calculated without spin–orbit coupling, which would split Eu 4f and In 5p.", "The remaining notes are on the crystal's structure and ground state.", "r²SCAN puts Eu's filled 4f levels too high, which narrows the gap of a compound of divalent Eu or closes it, and its volume can be 5% too small.", "r²SCAN can choose the wrong magnetic order in a metal."], "values": {"filled_shells": {"Eu 5d": {"electrons_per_atom": 1.6, "centre_eV": -2.54, "lower_mark_eV": -6.1, "upper_mark_eV": -0.3}, "Eu 4f": {"electrons_per_atom": 6.8, "centre_eV": -0.35, "lower_mark_eV": -0.5, "upper_mark_eV": -0.2}, "Pd 4d": {"electrons_per_atom": 9.3, "centre_eV": -3.07, "lower_mark_eV": -3.8, "upper_mark_eV": -2.3}, "In 5s": {"electrons_per_atom": 1.1, "centre_eV": -5.69, "lower_mark_eV": -7.4, "upper_mark_eV": -1.6}, "In 5p": {"electrons_per_atom": 2.0, "centre_eV": -2.31, "lower_mark_eV": -4.9, "upper_mark_eV": -0.3}}, "states_at_the_fermi_level_per_eV_per_atom": 0.8, "mean_states_per_eV_per_atom_in_ranges_from_the_fermi_level": {"−1.5 to 0 eV": 1.94, "−0.3 to 0 eV": 2.37, "0 to 0.3 eV": 0.57, "0 to 1.5 eV": 0.54}, "shares_at_the_fermi_level_percent": {"Eu 4f": 36, "In 5p": 27, "Eu 5d": 22, "Pd 4d": 8, "In 5s": 2, "the rest": 6}, "states_at_the_fermi_level_per_eV_per_atom_of_its_element": {"Eu 5d": 0.53, "Eu 4f": 0.87, "Pd 4d": 0.19, "In 5s": 0.047, "In 5p": 0.64}}, "structure": {"cell": {"a": 7.431, "b": 4.494, "c": 8.498}, "sites": [["Eu", "4c", 0.0364, 0.25, 0.1789], ["Pd", "4c", 0.2693, 0.25, 0.8763], ["In", "4c", 0.1443, 0.25, 0.5629]], "relaxed_in": "r²SCAN", "starting_structure": "a calculated one from the Materials Project"}, "ground_state": {"method": "r²SCAN", "program": "our DFT code", "energy_above_hull_meV_per_atom": 0, "magnetic_order": "antiferromagnetic"}, "notes_on_the_results": {"notes": ["Within 1.5 eV of the Fermi level the density of states, per eV and atom and averaged over about 0.1 eV, is highest (9.19) at −0.35 eV. It stays above half of that from −0.47 to −0.23 eV. Within 1.5 eV of the Fermi level it is lowest (0.32) at −1.25 eV."]}, "run_times": {"this_property": ["Our DFT code, r²SCAN single point with density of states (24 atoms, 100 k-points, 576-point k-mesh for the density of states, spin-polarised): 4.4 min on 16 vCPUs (AMD EPYC)."]}}